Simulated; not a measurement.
{"material": "amorphous SiO₂/largely crystalline HfO₂ with an oxide layer of 75% W and 25% Ce", "family": "dipole layers between amorphous silica and largely crystalline hafnia", "design": {"dopant": "W", "codopant": "Ce", "share": 25}, "added_cations_1e14_per_cm2": {"Ce": 1.81, "W": 5.44}, "method": "Learned potentials made this structure. NEP89 quenched the two films, and PET-MAD relaxed them, and then, with every mass set to 25 u, melted the middle of the stack at 5000 K, held it at 3200 K for 4.5 ps, cooled it to 1400 K in 9 ps and then to 100 K, and relaxed it. r²SCAN at 500 eV (PAW, Γ point, dipole correction) then relaxed it for up to 12 steps, towards 0.12 eV/Å. Atoms tagged 0 stayed where the potentials put them, and those tagged 2 moved as one body. The undoped stacks' and crystalline oxides' values were calculated beforehand in the DFT code, with the same PAW files. A threshold shift is the vacuum step of a blank, which is the same stack with a layer of HfO₂, less this stack's.", "check_against_measurements": "This method missed its check: for six elements, differences between mean shifts were 0.32 V off, where 0.25 was allowed and predicting no change gives 0.44. That supports a large change's direction, and not its size. The other quantities are unchecked. No measured shift was compared for Ce. No measured shift was compared for W.", "limits": "There is no silicon channel, gate metal or fixed charge, and the layer was put at the interface by hand. The potentials have no explicit long-range electrostatics. PET-MAD's energies favour large dipoles more than r²SCAN's do, so it probably exaggerates differences between layers. The slab's free faces can set its gap. The melt's height is fixed by an assumed volume for each oxide, which the added thickness mostly repeats.", "note": "This is one small glass. Its step scatters from glass to glass by 0.6 to 1.2 V, depending on the layer, so only the mean of many is a prediction. A state's shares are as the DFT code divides it among the atoms, and another division would give other shares.", "zero_of_the_shifts": "The blank only adds HfO₂ to HfO₂, which should shift nothing, yet its vacuum step lies 0.26 ± 0.05 V from that of the stack with no layer, for an unknown cause. So the zero of these shifts is unsure by about that much, and those from the blank were mostly more negative than the measured ones.", "threshold_shift_of_all_cells_V": {"mean": -0.38, "standard_error": 0.066, "cells": 123, "mean_from_the_stack_with_no_layer": -0.108}, "r2SCAN": {"vacuum_step_hafnia_less_silica_eV": -1.655, "slab_gap_eV": 1.816, "highest_filled_state_shares": {"Si": 0.0, "O": 0.95, "Hf": 0.05, "W": 0.0, "Ce": 0.0}, "lowest_empty_state_shares": {"Si": 0.0, "O": 0.04, "Hf": 0.0, "W": 0.01, "Ce": 0.95}, "threshold_shift_V": -0.437, "largest_force_left_eV_per_angstrom": 0.099, "dopants": {"Ce": {"effective_coordination_number": 6.25, "oxygen_bond_angstrom": 2.296, "share_of_its_oxygens_on_Si": 0.13, "share_of_its_oxygens_on_Hf": 0.4}, "W": {"effective_coordination_number": 4.57, "oxygen_bond_angstrom": 1.833, "share_of_its_oxygens_on_Si": 0.08, "share_of_its_oxygens_on_Hf": 0.46}}, "Si_O_Si_bridges": 46, "oxygens_on_one_Si": 4, "O_O_bonds": 0}, "structure_from_the_learned_potentials": {"cell_angstrom": [10.5, 10.5, 31.0], "elements": "Si O Si Si Si O O O O Si O O Si O O O O O Si O O Si O O Si Si O Si O Si O O O O Si O O Si O Si O O O Si Si O Si Si Si O Si O O O Si O O O O O O O O Si O O O O O Si O O O Hf Hf Hf Hf Hf Hf O Hf O Hf O O O O O Hf Hf O O O O Hf O O O Hf O O O O O Hf O O O O Hf Hf Hf Hf O O O O O O O O Hf O Hf O O O Hf O O O O Hf O O O O Hf O Hf O O Hf O O W O W O O O O Ce W O O Ce O O W O O O O O O O W O O W O O O", "tags": "111101100011101111100011001001100010010001111001001111000110010000110111121221211111212122211222211112121211212212112211112112211122112222221222111111111111111111111111111111", "positions_angstrom": [[8.721, 8.664, 12.15], [9.092, 10.202, 12.381], [6.067, 7.508, 11.881], [2.318, 7.355, 9.795], [8.864, 7.868, 6.634], [10.348, 1.947, 12.038], [1.668, 6.154, 10.685], [5.533, 2.681, 6.972], [7.373, 4.471, 6.332], [2.384, 2.802, 9.187], [3.305, 9.972, 13.134], [9.287, 3.874, 10.617], [5.044, 4.838, 12.004], [10.433, 10.126, 8.862], [4.483, 10.034, 10.669], [8.764, 1.108, 10.101], [9.672, 7.647, 12.942], [3.294, 1.757, 10.003], [7.848, 7.44, 9.651], [9.747, 3.645, 5.683], [7.304, 3.575, 8.776], [9.928, 2.061, 6.063], [6.362, 7.698, 10.277], [8.612, 1.669, 17.975], [4.35, 5.27, 9.092], [6.373, 3.944, 7.482], [2.418, 8.577, 10.863], [0.784, 9.171, 7.85], [3.167, 4.187, 8.972], [1.94, 5.531, 12.17], [0.938, 4.272, 12.276], [6.188, 0.344, 5.953], [8.029, 0.079, 7.798], [1.421, 7.861, 8.536], [0.161, 3.312, 11.255], [2.064, 2.247, 7.724], [4.922, 0.519, 8.305], [6.168, 2.017, 12.193], [10.311, 8.581, 6.713], [8.949, 4.845, 6.464], [3.718, 6.763, 9.171], [1.522, 6.523, 13.37], [5.478, 7.827, 15.059], [8.546, 4.483, 9.336], [4.655, 0.894, 9.864], [1.906, 10.106, 7.167], [2.13, 1.106, 6.59], [8.978, 1.167, 11.716], [5.07, 1.144, 6.805], [5.334, 5.141, 7.823], [3.611, 9.227, 11.754], [4.592, 8.015, 12.235], [5.821, 1.709, 10.628], [8.015, 5.875, 9.906], [7.746, 10.481, 6.192], [3.649, 1.097, 6.007], [9.071, 6.394, 5.959], [5.178, 4.851, 10.398], [5.649, 0.904, 13.236], [9.815, 1.931, 7.692], [0.899, 1.515, 5.592], [3.205, 8.688, 15.966], [9.45, 4.824, 8.021], [9.256, 0.728, 8.631], [8.181, 7.773, 8.119], [7.981, 8.925, 5.753], [3.489, 5.124, 12.386], [7.769, 2.03, 12.32], [8.751, 1.072, 5.475], [0.291, 7.312, 14.034], [8.857, 8.308, 10.575], [1.028, 3.021, 9.951], [1.797, 3.777, 21.626], [7.056, 9.106, 25.096], [5.439, 7.481, 19.985], [8.806, 6.522, 23.997], [5.304, 1.27, 23.994], [3.6, 4.892, 21.252], [5.304, 6.519, 23.998], [5.288, 3.662, 21.525], [7.05, 4.805, 21.412], [3.034, 3.13, 15.893], [8.85, 7.459, 20.176], [5.228, 3.138, 18.084], [1.803, 10.401, 25.465], [7.158, 3.487, 19.731], [0.059, 5.113, 23.517], [1.994, 6.385, 21.903], [0.055, 9.108, 25.096], [1.804, 6.52, 24.001], [0.051, 10.362, 23.512], [10.487, 3.34, 19.878], [2.004, 2.35, 18.062], [3.553, 10.358, 23.51], [0.055, 3.856, 25.098], [7.056, 2.383, 23.706], [1.802, 2.707, 25.522], [5.286, 6.264, 21.764], [6.468, 4.704, 18.19], [3.408, 3.421, 19.845], [7.245, 6.078, 19.737], [8.806, 7.957, 25.523], [6.936, 0.959, 19.937], [5.304, 10.398, 25.467], [7.035, 10.078, 21.376], [0.056, 7.639, 23.706], [0.286, 8.564, 19.86], [9.174, 1.789, 15.228], [8.803, 10.399, 25.471], [3.579, 10.063, 21.408], [8.806, 1.271, 23.996], [3.555, 9.106, 25.095], [8.807, 2.106, 20.047], [1.804, 7.96, 25.525], [1.794, 0.97, 21.841], [5.288, 8.95, 21.473], [7.057, 10.356, 23.511], [3.554, 7.632, 23.709], [4.88, 5.505, 19.321], [8.871, 8.954, 21.57], [0.85, 8.671, 14.666], [5.25, 2.204, 20.054], [0.054, 2.39, 23.703], [1.721, 2.197, 20.157], [1.591, 0.688, 15.368], [7.056, 7.633, 23.707], [8.802, 5.148, 25.468], [0.07, 10.09, 21.412], [8.806, 0.962, 21.803], [0.05, 0.852, 19.882], [5.305, 2.706, 25.52], [3.551, 5.106, 23.515], [10.46, 4.657, 21.448], [5.276, 0.952, 21.877], [7.052, 5.107, 23.512], [3.554, 2.383, 23.707], [5.303, 5.148, 25.47], [3.553, 3.855, 25.098], [8.806, 2.707, 25.524], [1.802, 1.272, 23.992], [2.063, 10.294, 17.674], [5.305, 7.958, 25.521], [7.055, 3.854, 25.096], [1.804, 5.15, 25.477], [5.057, 7.942, 17.964], [1.305, 9.203, 16.444], [1.795, 8.915, 21.738], [9.762, 5.951, 16.988], [6.079, 5.999, 12.468], [4.281, 0.734, 16.327], [0.077, 6.218, 20.205], [2.496, 5.974, 19.549], [3.195, 4.443, 17.742], [8.671, 0.702, 16.441], [9.997, 9.909, 16.645], [0.963, 7.7, 17.243], [4.963, 10.01, 14.588], [10.026, 6.421, 15.21], [7.129, 8.605, 19.842], [2.665, 1.483, 16.523], [5.394, 5.604, 16.699], [3.601, 0.898, 19.917], [7.185, 8.413, 12.645], [5.528, 3.441, 12.611], [8.683, 6.218, 21.858], [2.968, 6.178, 16.431], [8.717, 3.626, 21.646], [4.466, 7.249, 16.422], [0.586, 4.982, 17.546], [8.313, 4.877, 17.091], [1.71, 7.439, 20.379], [9.116, 7.204, 18.086], [7.121, 0.0, 15.904], [3.37, 8.297, 20.001]]}, "structure_after_r2SCAN": {"cell_angstrom": [10.5, 10.5, 31.0], "elements": "Si O Si Si Si O O O O Si O O Si O O O O O Si O O Si O O Si Si O Si O Si O O O O Si O O Si O Si O O O Si Si O Si Si Si O Si O O O Si O O O O O O O O Si O O O O O Si O O O Hf Hf Hf Hf Hf Hf O Hf O Hf O O O O O Hf Hf O O O O Hf O O O Hf O O O O O Hf O O O O Hf Hf Hf Hf O O O O O O O O Hf O Hf O O O Hf O O O O Hf O O O O Hf O Hf O O Hf O O W O W O O O O Ce W O O Ce O O W O O O O O O O W O O W O O O", "tags": "111101100011101111100011001001100010010001111001001111000110010000110111121221211111212122211222211112121211212212112211112112211122112222221222111111111111111111111111111111", "positions_angstrom": [[8.71, 8.698, 12.119], [9.063, 10.236, 12.381], [6.051, 7.55, 11.897], [2.324, 7.365, 9.787], [8.864, 7.868, 6.634], [10.334, 1.977, 12.055], [1.664, 6.201, 10.716], [5.533, 2.681, 6.972], [7.373, 4.471, 6.332], [2.384, 2.802, 9.187], [3.229, 10.058, 13.059], [9.293, 3.898, 10.611], [5.018, 4.874, 12.015], [10.433, 10.126, 8.862], [4.535, 10.061, 10.666], [8.768, 1.127, 10.098], [9.69, 7.676, 12.863], [3.286, 1.748, 10.002], [7.821, 7.453, 9.647], [9.747, 3.645, 5.683], [7.304, 3.575, 8.776], [9.928, 2.061, 6.063], [6.338, 7.709, 10.288], [8.355, 1.76, 17.941], [4.35, 5.27, 9.092], [6.373, 3.944, 7.482], [2.448, 8.615, 10.815], [0.784, 9.171, 7.85], [3.167, 4.187, 8.972], [1.914, 5.572, 12.2], [0.918, 4.309, 12.288], [6.188, 0.344, 5.953], [8.029, 0.079, 7.798], [1.421, 7.861, 8.536], [0.159, 3.336, 11.263], [2.064, 2.247, 7.724], [4.922, 0.519, 8.305], [6.157, 2.062, 12.159], [10.311, 8.581, 6.713], [8.949, 4.845, 6.464], [3.718, 6.763, 9.171], [1.494, 6.556, 13.416], [5.308, 7.983, 15.046], [8.54, 4.497, 9.333], [4.664, 0.92, 9.853], [1.906, 10.106, 7.167], [2.13, 1.106, 6.59], [8.969, 1.2, 11.712], [5.07, 1.144, 6.805], [5.334, 5.141, 7.823], [3.613, 9.277, 11.717], [4.593, 8.102, 12.269], [5.816, 1.774, 10.592], [7.998, 5.888, 9.905], [7.746, 10.481, 6.192], [3.649, 1.097, 6.007], [9.071, 6.394, 5.959], [5.164, 4.872, 10.412], [5.613, 0.925, 13.163], [9.815, 1.931, 7.692], [0.899, 1.515, 5.592], [3.052, 8.854, 15.946], [9.45, 4.824, 8.021], [9.256, 0.728, 8.631], [8.181, 7.773, 8.119], [7.981, 8.925, 5.753], [3.466, 5.158, 12.409], [7.755, 2.068, 12.303], [8.751, 1.072, 5.475], [0.246, 7.374, 14.019], [8.821, 8.355, 10.544], [1.042, 3.025, 9.976], [1.501, 3.848, 21.595], [6.756, 9.18, 25.06], [5.159, 7.583, 19.944], [8.506, 6.596, 23.961], [5.004, 1.344, 23.958], [3.302, 4.983, 21.247], [5.004, 6.594, 23.962], [5.022, 3.765, 21.469], [6.781, 4.9, 21.367], [2.769, 3.352, 15.877], [8.566, 7.564, 20.132], [4.953, 3.254, 18.05], [1.503, 10.475, 25.429], [6.896, 3.6, 19.678], [-0.241, 5.188, 23.482], [1.672, 6.461, 21.885], [-0.245, 9.183, 25.06], [1.504, 6.594, 23.965], [-0.248, 10.437, 23.476], [10.201, 3.46, 19.836], [1.744, 2.519, 18.018], [3.253, 10.432, 23.474], [-0.245, 3.931, 25.062], [6.756, 2.457, 23.67], [1.502, 2.781, 25.486], [4.982, 6.356, 21.712], [6.225, 4.804, 18.129], [3.137, 3.535, 19.831], [6.978, 6.183, 19.68], [8.506, 8.032, 25.488], [6.654, 1.07, 19.915], [5.004, 10.473, 25.431], [6.741, 10.174, 21.337], [-0.244, 7.713, 23.67], [0.015, 8.698, 19.829], [8.913, 1.957, 15.2], [8.503, 10.474, 25.435], [3.295, 10.179, 21.368], [8.506, 1.345, 23.96], [3.255, 9.18, 25.059], [8.526, 2.212, 20.016], [1.505, 8.034, 25.489], [1.511, 1.039, 21.789], [4.989, 9.043, 21.426], [6.757, 10.43, 23.475], [3.254, 7.707, 23.673], [4.642, 5.62, 19.217], [8.583, 9.046, 21.53], [0.753, 8.764, 14.633], [4.964, 2.319, 19.998], [-0.246, 2.465, 23.668], [1.437, 2.304, 20.107], [1.441, 0.886, 15.265], [6.756, 7.707, 23.671], [8.502, 5.223, 25.432], [-0.229, 10.196, 21.377], [8.524, 1.047, 21.766], [-0.233, 0.966, 19.85], [5.005, 2.781, 25.485], [3.251, 5.18, 23.479], [10.181, 4.763, 21.405], [4.97, 1.036, 21.834], [6.752, 5.181, 23.477], [3.254, 2.458, 23.671], [5.003, 5.222, 25.434], [3.253, 3.929, 25.062], [8.506, 2.782, 25.488], [1.502, 1.346, 23.957], [1.873, 10.505, 17.593], [5.005, 8.032, 25.485], [6.755, 3.929, 25.06], [1.505, 5.224, 25.441], [4.843, 8.083, 17.934], [1.152, 9.344, 16.401], [1.499, 8.967, 21.746], [9.525, 6.071, 16.944], [6.033, 6.044, 12.492], [4.085, 0.968, 16.257], [-0.183, 6.345, 20.167], [2.275, 6.074, 19.603], [2.926, 4.615, 17.756], [8.467, 0.827, 16.394], [9.833, 10.075, 16.532], [0.811, 7.898, 17.281], [4.8, 10.151, 14.573], [9.915, 6.534, 15.188], [6.841, 8.704, 19.817], [2.453, 1.672, 16.467], [5.185, 5.734, 16.625], [3.316, 1.013, 19.873], [7.195, 8.42, 12.65], [5.512, 3.474, 12.616], [8.403, 6.309, 21.808], [2.751, 6.357, 16.461], [8.438, 3.72, 21.616], [4.287, 7.377, 16.39], [0.348, 5.155, 17.571], [8.084, 4.993, 17.028], [1.428, 7.571, 20.375], [8.9, 7.336, 18.034], [6.926, 0.088, 15.875], [3.055, 8.445, 19.943]]}, "run_times": ["melt and quench of 2 cells with the learned potential PET-MAD, 64 runs (174 atoms): 2,205 to 5,605 s each on 4 vCPUs (AMD EPYC, Intel Xeon).", "r²SCAN relaxation, 128 runs (174 atoms): 479 to 16,549 s each on 16 vCPUs (AMD EPYC, Intel Xeon).", "HSE06 single point, 4 runs (174 atoms): 662 to 1,140 s each on 16 vCPUs (AMD EPYC, Intel Xeon)."]}